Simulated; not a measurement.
{"formula": "MgBeSi2As4", "space_group": "I-4", "property": "effective masses", "method": {"name": "r²SCAN without spin–orbit coupling or phonons, as the bare bands' conductivity masses, averaged over each edge's carriers at 300 K", "program": "The DFT code and BoltzTraP2 26.3.1", "known_error": "In our tests against HSE06 with spin–orbit coupling, r²SCAN's mean masses were 8% off for the electrons of 12 semiconductors and 13% off for the holes of nine, which were mostly too light."}, "notes": ["A carrier's mass is the harmonic mean over directions.", "The distance to the next band is the least at one k-point, among the states within 0.1 eV of the edge.", "Spin–orbit coupling splits a degenerate valence top, and can make the holes' density-of-states mass lighter.", "The remaining notes are on the crystal's structure and ground state.", "The gap in r²SCAN is typically 20 to 30% too narrow, by our tests."], "values": {"electron_mass_mₑ": 0.4, "electron_masses_by_direction_mₑ": {"in the ab plane": 0.32, "along c": 0.72}, "electron_density_of_states_mass_mₑ": 0.43, "effective_density_of_conduction_states_at_300_K_per_cm3": 7.1e+18, "conduction_bottom_at": "Γ", "distance_to_the_next_conduction_band_eV": 0.5, "hole_mass_mₑ": 0.53, "hole_masses_by_direction_mₑ": {"in the ab plane": 0.54, "along c": 0.49}, "hole_density_of_states_mass_mₑ": 1.7, "effective_density_of_valence_states_at_300_K_per_cm3": 5.7e+19, "valence_top_at": "Γ", "distance_to_the_next_valence_band_eV": 0.0}, "structure": {"cell": {"a": 5.576, "c": 10.884}, "sites": [["Mg", "2a", 0, 0, 0], ["Be", "2c", 0, 0.5, 0.25], ["Si", "2b", 0, 0, 0.5], ["Si", "2d", 0, 0.5, 0.75], ["As", "8g", 0.2299, 0.2408, 0.3665]], "relaxed_in": "r²SCAN", "starting_structure": "a calculated one from the Open Quantum Materials Database"}, "ground_state": {"method": "r²SCAN", "program": "dft", "energy_above_hull_meV_per_atom": 47, "magnetic_order": "none"}, "notes_on_the_results": {"notes": ["Two bands meet at the valence top."]}, "run_times": {"this_property": ["r²SCAN single point with band energies, 2 runs (8 atoms, 4×4×4 k-mesh): 11 s (bands at 67 k-points) and 12 s (bands at 101 k-points) on 4 vCPUs (AMD EPYC).", "r²SCAN single point with band energies, 4 runs (8 atoms, 4×4×4 k-mesh): from 10 s (bands at 320 k-points) to 15 s (bands at 290 k-points) on 16 vCPUs (AMD EPYC), summing to 46 s.", "BoltzTraP2, band interpolation and Boltzmann transport (8 atoms, 7 bands, 688 irreducible k-points): 43 s on 4 vCPUs (AMD EPYC).", "Together these used 17 vCPU-minutes."]}}